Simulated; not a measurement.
{"fragment": "H", "formula": "H", "covered_by": "C*, 13 in the cell, or 9.3 a nm²", "face": "Al₃Ta(110)", "about": "Part of a network of reactions for the thermal atomic layer deposition of Al3Ta on itself. The slab was cut from the crystal at rev-vdW-DF2's lattice (a = 3.846, c = 8.550 Å), and is 8.1 Å thick, with its lowest 57% of atoms held and Al outermost. In rev-vdW-DF2 it had the lowest surface energy of 23 endings of 9 low-index faces that aren't polar, each in its smallest cell, at chemical potentials midway between those of the film's equilibria with its two neighbouring solids. In rev-vdW-DF2's tests of this slab with Cl, CO and an adatom, a finer k-mesh than the energies' moved an energy of adsorption by up to 0.01 eV (0.7%), a wider cell (where the site was the same) by 0.01 eV (0.6%), and more held layers by 0.04 eV (2.3%), where the percentages are of those energies' mean size.", "method": "Plane-wave PAW DFT in our DFT code. rev-vdW-DF2 made the structures and vibrations, from starts that learned potentials proposed, and r²SCAN+rVV10, optB88-vdW and RPBE are single points on those structures. optB88-vdW is close kin to rev-vdW-DF2, so their agreement shows little. RPBE has no dispersion, so it binds large fragments too weakly, to the slab and to each other. A star marks what is adsorbed. Energies are electronic, with no zero-point energy unless they say so. PET-MAD ran with D3 dispersion. The slab is Al66Ta18, with its lowest 48 atoms held, in a cell of 1.40 nm² by 25 Å, with a dipole correction. Its k-mesh is 2×2 shifted for structures and 3×3 for energies, which are extrapolated from a Gaussian smearing of 0.2 eV. Each energy had a search for lower electronic states. rev-vdW-DF2's also tested for a magnet, and the other methods have spin only where it found one. In a bond or a structure the slab's atoms are marked (s) and the layer's (l), and z is from the slab's highest atom under the layer alone. Atoms count as bonded within 1.22 times the sum of their covalent radii plus 0.1 Å, and hollows of different stacking aren't told apart. Wavenumbers are with the slab held still, so by the reduced mass the stretch of a bond to one of its atoms is too low, by up to about half where that atom is much the lighter. The layer is held still too, so the stretch of a heavy atom's bond to one of its light atoms can be several times too low. The layer's copies are spectators, and whatever the equation names is added to them. Every structure has that same count, which stay whole on the slab but are arranged anew, and its energy is taken against the layer alone, as its own search arranged it, which needn't be the lowest way. What is added can squeeze the spectators into the rest of a small cell, which can cost more than on a wide face at this coverage. Only a metal atom that is added, bare or in a complex, may bond to spectators, and not if one of its ligands is their like. Any other bond to one counts as another species, and so as another step. Whether such a layer would form, or last at a process's temperature, isn't tested here.", "the_layer_alone_in_rev-vdW-DF2": {"copies_by_their_bonds": {"C to 4 Al and 1 Ta": 7, "C to 3 Al and 1 Ta": 4, "C to 5 Al and 2 Ta": 1, "C to 4 Al and 2 Ta": 1}, "copies_under_a_slab_atom": 6, "it_rebuilds_the_face": "It moves atoms of the slab by up to about 1.7 Å."}, "known_errors": ["Against 9 binding energies of H, O and small molecules on Ru, Rh and Ir, derived from measurements, the mean absolute error was 0.33 eV (29% of the mean size) in rev-vdW-DF2, 0.49 (43%) in r²SCAN+rVV10, 0.33 (29%) in optB88-vdW and 0.29 (25%) in RPBE. In rev-vdW-DF2, all of them were too strong. RPBE's error is mostly that of NH₃ and two alkanes, which it binds too weakly or not at all. In rev-vdW-DF2, 7 differences between them of over 0.2 eV (0.61 on average) were 25% off, and 100% had the right sign. So rev-vdW-DF2 missed our pass mark (0.2 eV and 25%, with differences under 50% off and 85% right in sign). Trends between faces are barely tested. No measured case had a halogen, a precursor or a large ligand, or was on Mo or a compound.", "That check is of clean faces. Among spectators only two values were checked, water's binding among O on Ru and CO's barrier to burning among O on Rh (with 0.44 of a layer, against the measured 0.5), and the mean absolute error was 0.18 eV (20% of the mean size) in rev-vdW-DF2, 0.33 (37%) in r²SCAN+rVV10, 0.18 (21%) in optB88-vdW and 0.27 (30%) in RPBE. These are too few for a pass.", "A lower arrangement may exist. A fragment that is no step's reactant has seldom had such a start.", "Of 161 random states and tops on covered faces, a search twice as long from another seed found one lower by over 0.1 eV for 29 (18%), by 1.12 eV at most, and only a higher one for 25. It found one for 1 of the 2 that had none.", "In 14 random cases with no spin in the narrower cells, VASP's r²SCAN+rVV10 gave the saddles' heights over their two ends within 0.008 eV of this program's on average (1.0% of their mean size), and 0.04 eV at worst."], "search": "The learned potential PET-MAD relaxed 124 starts, and then 64 changes to the lowest. Some were set aside, as two spectators came within bonding distance (47 starts); one of the slab's atoms left its site (9 starts); it bonded to a spectator (6 starts). Another learned potential relaxed the lowest again. DFT relaxed 5 of the proposed structures.", "reaction": "0.5 H2(g) → H*", "its_energy_eV": {"covered": {"rev-vdW-DF2": -0.75, "r²SCAN+rVV10": -0.88, "optB88-vdW": -0.75, "RPBE": -0.63, "range": "0.25 eV, 33% of their mean size (0.13 eV without RPBE)", "signs": "agree"}, "clean": {"rev-vdW-DF2": 0.06, "r²SCAN+rVV10": 0.05, "optB88-vdW": 0.05, "RPBE": 0.14}}, "rise_from_the_clean_face_eV": {"rev-vdW-DF2": -0.81, "r²SCAN+rVV10": -0.93, "optB88-vdW": -0.8, "RPBE": -0.78, "range": "0.15 eV, 18% of their mean size (0.13 eV without RPBE)", "signs": "agree"}, "in_rev-vdW-DF2": {"bonded": "H to 2 Al", "bonded_on_the_clean_face": "H to 2 Al", "bonds_to_the_slab_Å": {"H1–Al(s)": [1.78, 1.83]}, "bader_charge_e": "not given, as its basins were doubtful", "work_function_eV": {"the_layer_alone": 4.01, "with_it": 3.9}, "wavenumbers_cm-1": "605 926 1225", "to_the_nearest_spectators_Å": ["H1–C(l) 2.73", "H1–C(l) 3.36", "H1–C(l) 3.48"], "structure_Å": "H1 0.00 0.00 0.32; Al(s) 1.70 0.26 -0.32; Al(s) -0.89 -0.13 -1.22; C(l) 0.82 -0.53 -2.22; C(l) 2.24 2.08 -1.10; C(l) -2.55 -1.27 -1.69"}, "notes_on_the_results": {"doubts": ["H*, with the layer, moves an atom of the slab by about 1.74 Å, so it doesn't simply lie on the face as that was cut."]}, "run_times": ["a search for a fragment's layers with the learned potential PET-MAD (102 atoms): 2,537 s on 16 vCPUs (AMD EPYC).", "anneals by molecular dynamics, and relaxations with a learned potential, and not DFT (97 atoms): 112 s on one shared H100.", "relaxations with a learned potential, and not DFT, 2 runs (97 to 98 atoms): 2 s each on one shared H100.", "rev-vdW-DF2 relaxation of a slab in our DFT code, 10 runs (97 to 98 atoms): 85 to 288 s each on 16 vCPUs (AMD EPYC, Intel Xeon).", "rev-vdW-DF2 single point on a slab in our DFT code, with a search for lower electronic states, 7 runs (97 to 98 atoms): 45 to 721 s each on 16 vCPUs (AMD EPYC, Intel Xeon).", "a search for a fragment's poses with the learned potential PET-MAD (85 atoms): 38 s on 16 vCPUs (Intel Xeon).", "a search for a fragment's poses among spectators with the learned potential PET-MAD (98 atoms): 676 s on 16 vCPUs (Intel Xeon).", "r²SCAN+rVV10 single point on a slab in our DFT code, with a search for lower electronic states, 3 runs (97 to 98 atoms): 145 to 441 s each on 16 vCPUs (AMD EPYC, Intel Xeon).", "optB88-vdW single point on a slab in our DFT code, with a search for lower electronic states, 3 runs (97 to 98 atoms): 44 to 74 s each on 16 vCPUs (AMD EPYC, Intel Xeon).", "RPBE single point on a slab in our DFT code, with a search for lower electronic states, 3 runs (97 to 98 atoms): 43 to 108 s each on 16 vCPUs (AMD EPYC, Intel Xeon).", "rev-vdW-DF2 force constants of an adsorbate by finite differences in our DFT code (98 atoms): 76 s on 16 vCPUs (AMD EPYC)."]}